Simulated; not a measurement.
{"formula": "KCo5S8", "space_group": "C2/m", "property": "effective masses", "method": {"name": "r²SCAN without spin–orbit coupling or phonons, as the bare bands' conductivity masses, averaged over each edge's carriers at 300 K", "program": "The DFT code and BoltzTraP2 26.3.1", "known_error": "We have no test on the edges of a gap that may lie between d levels, whose masses depend strongly on the functional."}, "notes": ["A carrier's mass is the harmonic mean over directions.", "The distance to the next band is the least at one k-point, among the states within 0.1 eV of the edge.", "Coordinates of k are in the reciprocal axes of the conventional cell."], "caution": "Some of these results are doubtful; see the notes after them.", "structure": {"cell": {"a": 17.245, "b": 3.332, "c": 8.204, "beta": 106.6}, "sites": [["K", "2a", 0, 0, 0], ["Co", "2d", 0, 0.5, 0.5], ["Co", "4i", 0.1591, 0, 0.4737], ["Co", "4i", 0.2035, 0, 0.8263], ["S", "4i", 0.0779, 0, 0.6353], ["S", "4i", 0.2608, 0, 0.3459], ["S", "4i", 0.3242, 0, 0.0184], ["S", "4i", 0.4151, 0, 0.6674]], "relaxed_in": "r²SCAN", "starting_structure": "a calculated one from the Alexandria database"}, "values": {"electron_mass_mₑ": 2.3, "electron_masses_by_direction_mₑ": {"at 24° from [101]": 1.3, "along b": 2.1, "at 17° from [10−1]": 28}, "electron_density_of_states_mass_mₑ": 5.3, "effective_density_of_conduction_states_at_300_K_per_cm3": 3.1e+20, "conduction_bottom_at": "near k = (0.05, 0.4, 0.48)", "distance_to_the_next_conduction_band_eV": 0.12, "hole_mass_mₑ": 1.5, "hole_masses_by_direction_mₑ": {"at 9° from [10−1]": 0.68, "along b": 2.6, "at 31° from [101]": 8.2}, "hole_density_of_states_mass_mₑ": 3.4, "effective_density_of_valence_states_at_300_K_per_cm3": 1.6e+20, "valence_top_at": "near k = (0.77, 0.01, 0.28)", "distance_to_the_next_valence_band_eV": 0.15}, "ground_state": {"method": "r²SCAN", "program": "dft", "energy_above_hull_meV_per_atom": 13, "magnetic_order": "none"}, "notes_on_the_results": {"notes": ["HSE06 puts the conduction bottom near k = (0.07, 0.2, 0.38), so the electrons' masses may differ from these.", "HSE06 puts the valence top at Γ, so the holes' masses may differ from these.", "The gap of these bands, 0.49 eV, is well under HSE06's with spin–orbit coupling, 1.28, but HSE06 can overstate the gaps of such compounds, so either may be the nearer.", "The remaining notes are on the crystal's structure and ground state.", "In r²SCAN, a gap as narrow as this crystal's is often half the real one, or less."]}, "run_times": {"this_property": ["r²SCAN single point with band energies, 5 runs (14 atoms, 120 k-points): from 20 s (bands at 301 k-points) to 35 s (bands at 320 k-points) on 16 vCPUs (Intel Xeon), summing to 2.1 min.", "r²SCAN single point with band energies, 2 runs (14 atoms, 120 k-points): 17 s (bands at 2 k-points) and 43 s (bands at 19 k-points) on 4 vCPUs (Intel Xeon).", "BoltzTraP2, band interpolation and Boltzmann transport (14 atoms, 8 bands, 623 irreducible k-points): 28 s on 4 vCPUs (AMD EPYC).", "Together these used 39 vCPU-minutes."]}}